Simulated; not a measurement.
{"formula": "TiAl3", "space_group": "I4/mmm", "property": "dilute substitutional solute", "of": {"solute": "Zr"}, "method": {"name": "r²SCAN supercell, relaxed in a fixed cell and corrected for its strain", "program": "dft", "known_error": "In pure non-magnetic metals, plain r²SCAN missed 22 measured heats of solution by 0.13 eV on average and up to 0.5, 32 changes of volume by 0.6 Å³ and up to 3.8, with transition metals' the worst, and 18 bindings with a vacancy by 0.07 eV and up to 0.2, and all three heats at saturation were 0.3 to 0.7 eV too high; no compound was checked."}, "notes": ["One atom of Zr took the place of one of Ti or Al in a supercell of 64 atoms that repeats every 10.8 Å, and the atoms were relaxed in the fixed cell. Each of three unlike sites was calculated.", "No site between the atoms was calculated. Each relaxation kept its starting symmetry, so a lower form with less would have been missed. Zero-point motion and the entropy of vibrations are left out.", "An element's sites are numbered in the order in which the structure lists them."], "caution": "The crystal's structure or ground state is in some doubt; see the notes after the results.", "values": {"replaces": "Ti", "heat_of_solution_from_its_element_eV": -1.8, "chemical_potential_of_the_replaced_atom_for_that_heat_from_its_element_eV": -1.72, "heat_of_solution_at_saturation_eV": 0.3, "change_of_volume_Å3_per_solute_atom": 7.5, "strongest_binding_with_a_neighbouring_vacancy_that_is_not_rare_at_that_chemical_potential_eV": -0.04, "that_vacancy_is_of": "Ti"}, "structure": {"cell": {"a": 3.824, "c": 8.562}, "sites": [["Ti", "2a", 0, 0, 0], ["Al", "2b", 0, 0, 0.5], ["Al", "4d", 0, 0.5, 0.25]], "relaxed_in": "r²SCAN", "starting_structure": "a calculated one from the Materials Project"}, "ground_state": {"method": "r²SCAN", "program": "dft", "energy_above_hull_meV_per_atom": 9, "magnetic_order": "none"}, "notes_on_the_results": {"notes": ["Its heat of solution on Ti is −1.80 eV, counted from ω-Zr (space group P6/mmm, lower in r²SCAN than its usual form), so dissolving it gives off heat. That is for the growth of the host that favours the solute most, with a chemical potential, counted from the element at 0 K, of −1.72 eV for Ti, in equilibrium with elemental Al. It would be 0.29 eV on Al1 and 1.14 eV on Al2, in the growth that favours each. So those differences aren't site preferences. In a growth in which the host is poorest in Ti, the Zr prefers the site of Ti to that of Al1 by 2.40 eV. In a growth in which the host is poorest in Al, the Zr prefers the site of Ti to that of Al1 by 1.15 eV. At saturation the heat on Ti is 0.30 eV, with chemical potentials, counted from the elements at 0 K, of −2.10 eV for Zr and −1.72 eV for Ti, in equilibrium with solid ZrAl₃ from the Materials Project. The higher that is, the less dissolves.", "Relaxing moves the nearest atoms: 12 Al by 0.04 Å outwards on average. By the cell's stress and the host's bulk modulus, each atom of Zr would swell the crystal by 7.5 Å³, or 48% of a mean atom's volume. For the fixed cell's strain, 0.01 eV has been taken off its energy there. The Zr has next to no moment.", "Its binding energy with a vacancy of Ti at 3.82 Å is −0.04 eV, so they repel. There the Zr, which is on Ti, moves 0.01 Å away from the empty site. With other neighbours it is 0.06 eV for Al2 at 2.87 Å and 0.03 eV for Al1 at 2.70 Å. Each is counted from the solute and the vacancy in cells of their own, with every cell corrected for its strain. A lone vacancy takes 0.90 eV on Ti, 2.56 eV on Al1 and 2.82 eV on Al2, in the growth for which the heat of solution is given. A kind that takes over 0.3 eV more than the cheapest is rare, and its binding doesn't count.", "The remaining notes are on the crystal's structure and ground state.", "The crystal lies 9 meV per atom above another structure of this formula, in space group I4/mmm too but with its atoms arranged differently."]}, "run_times": {"this_property": ["Choice of a supercell: 3 s on 16 vCPUs (AMD EPYC).", "r²SCAN single point, 8 runs: from 6 s (4 atoms, 2,304 k-points) to 3.2 min (63 atoms, 144 k-points) on 4 vCPUs, summing to 9.9 min.", "r²SCAN single point, 16 runs: from 17 s (64 atoms, 16 k-points, spin-polarised) to 5.5 min (63 atoms, 144 k-points, spin-polarised) on 16 vCPUs, summing to 18 min.", "r²SCAN relaxation in a fixed cell, 17 runs (16 k-points): from 14 s (64 atoms, 3 steps) to 55 s (63 atoms, spin-polarised, 3 steps) on 16 vCPUs, summing to 6.6 min.", "r²SCAN relaxation in a fixed cell, 3 runs (16 k-points): from 59 s (64 atoms, 4 steps) to 1.7 min (63 atoms, spin-polarised, 2 steps) on 4 vCPUs (Intel Xeon), summing to 3.8 min.", "Together these used 7.6 vCPU-hours.", "Its runs, timed or not, include those on the perfect crystal, but not any shared ones behind its elements' energies and its competing phases."]}}